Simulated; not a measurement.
{"formula": "CuCo2(PO4)2", "space_group": "P-1", "property": "magnetic ground state among collinear orders", "method": {"name": "r²SCAN+U (U = 2.3 eV on Co)", "program": "dft", "known_error": "On oxides and halides with a U in our tests, it told rightly whether a magnet has a net moment or is an antiferromagnet in 158 of 184, missed measured ordered moments by 0.3 μB on average, and gave an order to 10 of 11 that really have none. Its competing phases and elements may have used one too. Put on one zero, their energies agreed within 0.13 meV per atom in nine of ten, but about one magnetic run in fifty ended in another state."}, "notes": ["The moments are spins alone, and a site's is that within a sphere whose radius is about 0.4 of its atom's shortest bond.", "A label such as O2 counts that element's sites, in the structure's order."], "caution": "Some of these results are doubtful; see the notes after them.", "structure": {"cell": {"a": 4.819, "b": 5.241, "c": 6.482, "alpha": 72.38, "beta": 86.6, "gamma": 68.45}, "sites": [["Cu", "1a", 0, 0, 0], ["Co", "2i", 0.289, 0.2486, 0.3171], ["P", "2i", 0.3608, 0.3522, 0.782], ["O", "2i", 0.1546, 0.6584, 0.6684], ["O", "2i", 0.2361, 0.2242, -0.0022], ["O", "2i", 0.3281, 0.6442, 0.1687], ["O", "2i", 0.3969, 0.1552, 0.638]], "relaxed_in": "r²SCAN+U (U = 2.3 eV on Co)", "starting_structure": "a calculated one from the Open Quantum Materials Database"}, "values": {"magnetic_order": "antiferromagnetic", "kind_of_order_is_decided_in_this_method": false, "net_moment_μB_per_formula_unit": 0.0, "site_moments_μB": {"Cu": [0.69, -0.69], "Co": [2.59, -2.59], "O2": [0.03, -0.03], "O3": [0.04, -0.04]}, "list_of_orders": [{"order": "the ground state's order (spins opposed in all of the Co–Co pairs at 3.08 Å, all of the Co–Cu pairs at 3.34 Å, all at 3.62 Å and all at 3.89 Å)", "energy_meV_per_magnetic_atom": -10.2}, {"order": "Co opposed to Cu (spins opposed in none of the Co–Co pairs at 3.08 Å, all of the Co–Cu pairs at 3.34 Å, all at 3.62 Å and all at 3.89 Å)", "energy_meV_per_magnetic_atom": -10.0}, {"order": "spins opposed in none of the Co–Co pairs at 3.08 Å, none of the Co–Cu pairs at 3.34 Å, all at 3.62 Å and none at 3.89 Å", "energy_meV_per_magnetic_atom": -9.2}, {"order": "parallel spins", "energy_meV_per_magnetic_atom": 0}]}, "ground_state": {"method": "r²SCAN+U", "program": "dft", "energy_above_hull_meV_per_atom": 0}, "notes_on_the_results": {"notes": ["By their coarse meshes of k-points, the list's energies can be several meV off.", "The magnetic order is undecided, since the lowest states are too close to rank with confidence. One of them has a net moment of 5.0 μB per formula unit, and the values are for another. Spins are opposed in all of the Co–Co pairs at 3.08 Å and in all of the Co–Cu pairs at 3.34 Å. The spins form alternating (001) layers, 2.0 to 2.3 Å apart.", "This is the lowest state found from 25 collinear starts. The list's distances and energies, per Cu or Co atom, are from rougher runs with fewer k-points, on the structure relaxed from parallel spins. With the full k-points, and relaxed only where that promised a gain, this state lies 10.2 meV per Cu or Co atom below parallel spins. Relaxing this order promised next to no gain, so its structure is the one to which the parallel start relaxed. The list leaves out further states, from −8.6 up.", "The electrons with a U may settle in several states, and this is the lowest that a search found in this cell.", "The crystal has moments on Cu, which has no U, and in our tests on such compounds the gap in r²SCAN+U was typically a third of HSE06's."]}}